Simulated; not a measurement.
{"material": "Pd₃P on 4H-SiC(000-1)", "family": "contacts to silicon carbide", "design": {"semiconductor": "4H-SiC", "face": "(000-1)", "contact": "Pd3P"}, "name": "Pd₃P on 4H-SiC(000-1)", "semiconductor": "4H-SiC", "semiconductor_face": "(000-1)", "contact": "Pd3P", "contact_structure": "relaxed from COD 1539070", "contact_space_group": "Pnma", "spin": "none, so any magnetic order is left out", "terminating_element": null, "segregated_element": null, "method": "Periodic cells of alternating semiconductor and contact, each with two interfaces and its own orientation of the contact, which takes the strain. The learned potential PET-MAD chose each cell's endings and arrangement. Our DFT code then relaxed all but the semiconductor's middle in r²SCAN (PAW, 480 eV). A barrier joins r²SCAN's Fermi level to the bulk's HSE06 band edges through the electrostatic potential in that middle, with spin–orbit coupling in the valence edge. It is the named face's, and the interface energy is the mean of that face's and the opposite one's. The interface energy is against the bulk semiconductor and the strained contact, whose strain energy is the learned potential's, at the chemical potentials given, which are in the middle of any range that is left free, and against the pure element for any added atoms. That with no reservoir has each cell at the potentials that favour it least, of those that the two crystals allow. A relaxation has settled once its forces are under 0.12 eV/Å and the next step promises under 0.03 eV, or once they are under 0.35 eV/Å and two steps have gained under 0.03 eV.", "check_against_measurements": {"summary": "This method failed its comparison with measurements on such contacts. Against 8 published barriers of cleanly laid or reacted contacts on bare 6H-SiC, it was 0.39 eV off (root mean square), and 0.18 eV too high on average. Seven more, on oxygen-covered 3C-SiC, were 0.71 eV too low. Over all 15, the difference between two contacts was 0.51 eV off, which is worse than the 0.41 eV of predicting none, and had the right sign in only 12 of 23 pairs that differ by 0.2 eV or more. Most compounds, and interface energies, are unchecked. The calculated gaps are 0.11 to 0.14 eV under the measured ones in Hara's thesis (Kyoto University). So these values are this method's, and aren't known to be a real contact's.", "properties": {}}, "notes": ["on this polar face the barrier is rough, as the potential's slope in the semiconductor's middle is followed in a straight line to the face", "every interface is clean and at 0 K; the search lets the outer 3 to 4 Å of each crystal mix, which for a reactive metal can take up most or all of the contact, as that may be only 11 Å thick", "the search is short and can miss the lowest arrangement, and the barriers have no image lowering or band bending", "the k-mesh is shifted to leave out the zone's centre, so states at a band's very edge aren't sampled; a negative barrier means that the Fermi level lies in the band, and its size is rough", "VASP supplied the band edges' small steps from the k-mesh to the true extrema, and the spin–orbit shift", "the search could add or remove outer atoms, so the element that meets the contact needn't be the one that usually ends this face"], "electron_barrier_eV": 1.07, "hole_barrier_eV": 2.07, "hse06_band_gap_eV": 3.14, "interface_energy_J_per_m2": 1.11, "interface_energy_with_no_reservoir_J_per_m2": 1.71, "values_are": "means over the cells", "cells_without_a_result": 0, "barrier_standard_error_eV": 0.19, "barrier_standard_error_is": "from the 0.27 eV by which such a contact's cells usually scatter", "chemical_potentials_against_the_elements_eV": {"Si": -0.36, "C": -0.36, "Pd": -0.35, "P": -1.04}, "cells": [{"contact_face": "(010)", "contact_strains_percent": [2.2, 2.1], "area_angstrom2": 32.8, "formula": "C32P8Pd28Si36", "electron_barrier_eV": 0.98, "hole_barrier_eV": 2.15, "interface_energy_J_per_m2": 1.14, "rough_electron_barrier_at_the_opposite_face_eV": 1.26, "k_mesh": [6, 4, 1], "largest_force_eV_per_angstrom": 0.054, "relaxation_settled": true, "thickest_mixed_layer_angstrom": 0.0, "contact_atoms": 36, "contact_atoms_over_3.6_angstrom_from_the_semiconductors": 28, "structure_from_the_learned_potential": {"lattice_angstrom": [[4.614, 2.664, 0.0], [-3.076, 5.327, 0.0], [0.844, 3.311, 38.513]], "species": ["Pd", "Pd", "P", "P", "Pd", "Pd", "Pd", "Pd", "Si", "Si", "Si", "Si", "C", "C", "C", "C", "Si", "Si", "Si", "Si", "C", "C", "C", "C", "Si", "Si", "Si", "Si", "C", "C", "C", "C", "Si", "Si", "Si", "Si", "C", "C", "C", "C", "Si", "Si", "Si", "Si", "C", "C", "C", "C", "Si", "Si", "Si", "Si", "C", "C", "C", "C", "Si", "Si", "Si", "Si", "C", "C", "C", "C", "Si", "Si", "Si", "Si", "C", "C", "C", "C", "Si", "Si", "Si", "Si", "Pd", "Pd", "Pd", "Pd", "P", "P", "Pd", "Pd", "Pd", "Pd", "Pd", "Pd", "Pd", "P", "P", "Pd", "Pd", "Pd", "Pd", "Pd", "Pd", "Pd", "P", "P", "Pd", "Pd", "Pd", "Pd"], "cartesian_positions_angstrom": [[-1.458, 2.805, -14.405], [3.57, 2.079, -14.394], [0.377, 1.318, -14.296], [0.804, 5.103, -14.242], [1.15, 3.077, -12.789], [-1.14, 5.441, -12.782], [3.77, 3.815, -12.24], [1.579, 5.973, -12.14], [1.507, 2.679, -10.456], [-0.057, 5.321, -10.44], [-3.034, 5.329, -10.377], [-1.505, 2.644, -10.37], [3.067, 3.527, -9.774], [1.533, 6.21, -9.781], [-0.011, 3.569, -9.761], [1.539, 0.917, -9.749], [-0.002, 3.559, -7.869], [3.081, 3.546, -7.866], [1.54, 0.898, -7.862], [1.538, 6.212, -7.872], [1.541, 4.439, -7.261], [-1.543, 4.444, -7.258], [-0.002, 1.782, -7.256], [0.006, 7.102, -7.252], [0.002, 7.104, -5.349], [-0.001, 1.78, -5.354], [1.54, 4.441, -5.354], [-1.54, 4.442, -5.354], [1.539, 6.215, -4.724], [1.537, 0.89, -4.726], [3.077, 3.553, -4.725], [0.0, 3.555, -4.727], [1.538, 6.215, -2.832], [1.538, 0.888, -2.832], [3.076, 3.552, -2.832], [0.0, 3.552, -2.832], [3.076, 5.327, -2.209], [0.0, 5.327, -2.209], [0.0, 0.0, -2.209], [1.538, 2.664, -2.209], [3.076, 5.327, -0.315], [0.0, 5.327, -0.315], [0.0, 0.0, -0.315], [1.538, 2.664, -0.315], [1.538, 6.215, 0.315], [1.538, 0.888, 0.315], [3.076, 3.552, 0.315], [0.0, 3.552, 0.315], [1.538, 6.215, 2.203], [1.538, 0.888, 2.203], [3.076, 3.552, 2.203], [0.0, 3.552, 2.203], [0.0, 7.103, 2.826], [0.0, 1.776, 2.826], [1.538, 4.44, 2.826], [-1.538, 4.44, 2.826], [0.002, 7.101, 4.716], [-0.0, 1.777, 4.716], [1.538, 4.442, 4.716], [-1.541, 4.437, 4.714], [1.536, 6.213, 5.372], [1.542, 0.883, 5.351], [3.074, 3.549, 5.352], [-0.001, 3.559, 5.352], [-1.539, 6.212, 7.227], [-0.005, 3.553, 7.228], [3.071, 3.548, 7.232], [1.545, 6.212, 7.264], [1.53, 2.66, 7.842], [0.001, 0.002, 7.857], [-1.53, 2.658, 7.861], [-0.004, 5.329, 7.914], [1.196, 2.472, 9.684], [-0.017, 0.254, 9.722], [-1.262, 2.507, 9.731], [0.098, 5.408, 9.799], [1.792, 6.308, 11.063], [2.786, 3.359, 11.144], [-1.448, 6.114, 11.424], [0.053, 3.74, 11.472], [-1.889, 4.59, 13.298], [1.661, 3.1, 13.328], [3.064, 4.995, 13.388], [0.393, 6.996, 13.409], [0.158, 4.399, 14.494], [0.807, 1.214, 14.464], [2.644, 3.38, 15.609], [2.006, 6.548, 15.61], [-0.66, 6.02, 16.8], [1.219, 4.655, 16.965], [0.07, 0.432, 16.955], [-0.166, 2.743, 16.811], [2.689, 3.386, 18.333], [1.979, 6.53, 18.333], [0.869, 1.224, 19.155], [0.148, 4.36, 19.165], [0.398, 7.044, 20.632], [3.023, 5.026, 20.628], [1.614, 3.121, 20.566], [-1.87, 4.672, 20.568], [0.168, 4.397, 21.907], [0.819, 1.232, 21.894], [2.671, 3.382, 22.9], [2.014, 6.555, 22.926]]}, "structure_relaxed_in_r2scan": {"lattice_angstrom": [[4.614, 2.664, 0.0], [-3.076, 5.327, 0.0], [0.82, 3.326, 38.515]], "species": ["Pd", "Pd", "P", "P", "Pd", "Pd", "Pd", "Pd", "Si", "Si", "Si", "Si", "C", "C", "C", "C", "Si", "Si", "Si", "Si", "C", "C", "C", "C", "Si", "Si", "Si", "Si", "C", "C", "C", "C", "Si", "Si", "Si", "Si", "C", "C", "C", "C", "Si", "Si", "Si", "Si", "C", "C", "C", "C", "Si", "Si", "Si", "Si", "C", "C", "C", "C", "Si", "Si", "Si", "Si", "C", "C", "C", "C", "Si", "Si", "Si", "Si", "C", "C", "C", "C", "Si", "Si", "Si", "Si", "Pd", "Pd", "Pd", "Pd", "P", "P", "Pd", "Pd", "Pd", "Pd", "Pd", "Pd", "Pd", "P", "P", "Pd", "Pd", "Pd", "Pd", "Pd", "Pd", "Pd", "P", "P", "Pd", "Pd", "Pd", "Pd"], "cartesian_positions_angstrom": [[-1.479, 2.806, -14.4], [3.619, 2.067, -14.418], [0.366, 1.317, -14.308], [0.796, 5.082, -14.235], [1.098, 3.101, -12.798], [-1.148, 5.496, -12.78], [3.751, 3.788, -12.256], [1.568, 5.956, -12.138], [1.502, 2.669, -10.471], [-0.081, 5.314, -10.449], [-3.032, 5.334, -10.384], [-1.508, 2.636, -10.376], [3.059, 3.52, -9.766], [1.522, 6.204, -9.794], [-0.017, 3.561, -9.755], [1.53, 0.916, -9.728], [-0.007, 3.553, -7.875], [3.079, 3.542, -7.869], [1.536, 0.896, -7.862], [1.535, 6.208, -7.884], [1.538, 4.436, -7.257], [-1.547, 4.439, -7.251], [-0.006, 1.778, -7.241], [0.005, 7.098, -7.246], [0.003, 7.102, -5.351], [-0.002, 1.778, -5.351], [1.538, 4.439, -5.356], [-1.541, 4.438, -5.355], [1.539, 6.213, -4.719], [1.538, 0.888, -4.722], [3.076, 3.551, -4.72], [-0.0, 3.554, -4.722], [1.538, 6.215, -2.832], [1.538, 0.888, -2.832], [3.076, 3.552, -2.832], [0.0, 3.552, -2.832], [3.076, 5.327, -2.209], [0.0, 5.327, -2.209], [0.0, 0.0, -2.209], [1.538, 2.664, -2.209], [3.076, 5.327, -0.315], [0.0, 5.327, -0.315], [0.0, 0.0, -0.315], [1.538, 2.664, -0.315], [1.538, 6.215, 0.315], [1.538, 0.888, 0.315], [3.076, 3.552, 0.315], [0.0, 3.552, 0.315], [1.538, 6.215, 2.203], [1.538, 0.888, 2.203], [3.076, 3.552, 2.203], [0.0, 3.552, 2.203], [0.0, 7.103, 2.826], [0.0, 1.776, 2.826], [1.538, 4.44, 2.826], [-1.538, 4.44, 2.826], [0.004, 7.1, 4.72], [0.0, 1.776, 4.721], [1.538, 4.441, 4.719], [-1.542, 4.436, 4.719], [1.538, 6.211, 5.372], [1.544, 0.883, 5.349], [3.075, 3.549, 5.349], [-0.0, 3.559, 5.352], [-1.535, 6.214, 7.229], [0.001, 3.553, 7.235], [3.076, 3.546, 7.233], [1.549, 6.212, 7.275], [1.533, 2.66, 7.843], [0.007, 0.005, 7.853], [-1.52, 2.654, 7.86], [0.001, 5.332, 7.92], [1.212, 2.456, 9.692], [-0.019, 0.252, 9.72], [-1.257, 2.503, 9.731], [0.097, 5.42, 9.815], [1.813, 6.312, 11.067], [2.788, 3.366, 11.145], [-1.457, 6.116, 11.445], [0.054, 3.729, 11.468], [-1.871, 4.585, 13.318], [1.673, 3.099, 13.313], [3.046, 4.99, 13.422], [0.436, 7.062, 13.421], [0.173, 4.412, 14.434], [0.84, 1.229, 14.424], [2.683, 3.358, 15.629], [2.021, 6.526, 15.636], [-0.654, 5.983, 16.774], [1.238, 4.642, 16.94], [0.083, 0.423, 16.953], [-0.129, 2.731, 16.771], [2.703, 3.438, 18.348], [1.887, 6.521, 18.352], [0.917, 1.217, 19.122], [0.092, 4.304, 19.136], [0.367, 7.067, 20.638], [3.01, 5.051, 20.618], [1.603, 3.15, 20.549], [-1.9, 4.686, 20.569], [0.142, 4.404, 21.883], [0.841, 1.264, 21.858], [2.696, 3.444, 22.903], [1.961, 6.554, 22.915]]}}, {"contact_face": "(110)", "contact_strains_percent": [2.1, -3.8], "area_angstrom2": 49.2, "formula": "C48P13Pd42Si54", "electron_barrier_eV": 1.16, "hole_barrier_eV": 1.98, "interface_energy_J_per_m2": 1.08, "rough_electron_barrier_at_the_opposite_face_eV": 1.54, "k_mesh": [6, 4, 1], "largest_force_eV_per_angstrom": 0.101, "relaxation_settled": true, "thickest_mixed_layer_angstrom": 0.0, "contact_atoms": 55, "contact_atoms_over_3.6_angstrom_from_the_semiconductors": 40, "structure_from_the_learned_potential": {"lattice_angstrom": [[4.614, 2.664, 0.0], [-4.614, 7.991, 0.0], [0.027, -0.584, 38.55]], "species": ["Pd", "Pd", "Pd", "Pd", "P", "Pd", "Pd", "P", "Pd", "Pd", "Pd", "Pd", "P", "Pd", "Si", "Si", "Si", "Si", "Si", "Si", "C", "C", "C", "C", "C", "C", "Si", "Si", "Si", "Si", "Si", "Si", "C", "C", "C", "C", "C", "C", "Si", "Si", "Si", "Si", "Si", "Si", "C", "C", "C", "C", "C", "C", "Si", "Si", "Si", "Si", "Si", "Si", "C", "C", "C", "C", "C", "C", "Si", "Si", "Si", "Si", "Si", "Si", "C", "C", "C", "C", "C", "C", "Si", "Si", "Si", "Si", "Si", "Si", "C", "C", "C", "C", "C", "C", "Si", "Si", "Si", "Si", "Si", "Si", "C", "C", "C", "C", "C", "C", "Si", "Si", "Si", "Si", "Si", "Si", "C", "C", "C", "C", "C", "C", "Si", "Si", "Si", "Si", "Si", "Si", "Pd", "Pd", "Pd", "Pd", "Pd", "P", "Pd", "P", "Pd", "Pd", "Pd", "Pd", "Pd", "P", "Pd", "Pd", "P", "Pd", "Pd", "Pd", "Pd", "P", "Pd", "Pd", "P", "Pd", "Pd", "Pd", "Pd", "P", "Pd", "Pd", "P", "Pd", "Pd", "Pd", "Pd", "P", "Pd", "Pd", "P"], "cartesian_positions_angstrom": [[-0.382, 8.96, -15.334], [2.654, 3.283, -15.281], [-2.113, 6.15, -15.262], [-3.308, 8.698, -15.182], [-0.369, 2.2, -14.737], [0.091, 4.498, -14.686], [0.611, 7.048, -13.6], [-3.449, 6.808, -13.44], [1.268, 2.71, -12.774], [4.18, 2.909, -12.783], [-1.774, 8.361, -12.763], [2.976, 5.447, -12.763], [0.726, 4.962, -12.486], [-1.788, 5.525, -12.432], [4.578, 2.682, -10.461], [-1.544, 8.011, -10.452], [1.515, 2.656, -10.43], [-1.542, 2.672, -10.397], [-3.015, 5.32, -10.382], [0.026, 5.303, -10.314], [0.025, 8.88, -9.847], [-3.094, 8.869, -9.794], [3.05, 3.553, -9.774], [-1.506, 6.244, -9.745], [1.546, 6.229, -9.729], [-0.008, 3.535, -9.726], [0.006, 8.881, -7.91], [-3.082, 8.877, -7.894], [3.07, 3.553, -7.881], [-0.001, 3.545, -7.848], [-1.53, 6.227, -7.848], [1.544, 6.223, -7.844], [-1.537, 9.762, -7.278], [-3.08, 7.105, -7.264], [0.005, 7.118, -7.248], [-0.002, 1.768, -7.251], [1.538, 4.441, -7.242], [-1.533, 4.448, -7.236], [-1.537, 9.766, -5.366], [-0.0, 1.773, -5.354], [0.002, 7.113, -5.35], [-3.079, 7.106, -5.358], [1.54, 4.44, -5.348], [-1.535, 4.444, -5.343], [-0.001, 8.884, -4.723], [1.54, 0.888, -4.726], [1.538, 6.218, -4.72], [-1.538, 6.222, -4.723], [3.076, 3.548, -4.723], [0.002, 3.55, -4.721], [0.0, 8.879, -2.832], [1.538, 0.888, -2.832], [1.538, 6.215, -2.832], [-1.538, 6.215, -2.832], [3.076, 3.552, -2.832], [0.0, 3.552, -2.832], [-3.076, 5.327, -2.209], [-1.538, 7.991, -2.209], [-1.538, 2.664, -2.209], [0.0, 5.327, -2.209], [0.0, 0.0, -2.209], [1.538, 2.664, -2.209], [-3.076, 5.327, -0.315], [-1.538, 7.991, -0.315], [-1.538, 2.664, -0.315], [0.0, 5.327, -0.315], [0.0, 0.0, -0.315], [1.538, 2.664, -0.315], [0.0, 8.879, 0.315], [1.538, 0.888, 0.315], [1.538, 6.215, 0.315], [-1.538, 6.215, 0.315], [3.076, 3.552, 0.315], [0.0, 3.552, 0.315], [0.0, 8.879, 2.203], [1.538, 0.888, 2.203], [1.538, 6.215, 2.203], [-1.538, 6.215, 2.203], [3.076, 3.552, 2.203], [0.0, 3.552, 2.203], [-1.538, 9.767, 2.826], [0.0, 1.776, 2.826], [0.0, 7.103, 2.826], [-3.076, 7.103, 2.826], [1.538, 4.44, 2.826], [-1.538, 4.44, 2.826], [-1.538, 9.767, 4.719], [-0.0, 1.776, 4.717], [0.0, 7.102, 4.714], [-3.076, 7.104, 4.716], [1.538, 4.44, 4.715], [-1.536, 4.439, 4.72], [0.002, 8.877, 5.355], [1.537, 0.889, 5.364], [1.535, 6.214, 5.353], [-1.54, 6.22, 5.355], [3.074, 3.551, 5.359], [0.008, 3.547, 5.357], [0.006, 8.872, 7.235], [-1.542, 6.212, 7.238], [1.529, 6.209, 7.237], [3.076, 3.556, 7.242], [1.537, 0.888, 7.247], [0.002, 3.55, 7.24], [-0.009, 5.325, 7.848], [-1.538, 2.662, 7.847], [-4.608, 7.986, 7.864], [-1.535, 7.987, 7.872], [-3.078, 5.322, 7.872], [1.536, 2.668, 7.907], [-1.458, 3.043, 9.69], [-0.296, 5.076, 9.704], [-0.247, 10.473, 9.716], [-1.502, 8.289, 9.73], [-2.808, 5.153, 9.742], [1.95, 2.463, 9.764], [1.272, 5.946, 11.131], [3.229, 3.972, 11.221], [0.276, 8.723, 11.267], [-3.316, 8.67, 11.267], [-1.499, 6.514, 11.279], [1.365, 2.854, 12.153], [-0.676, 3.941, 12.198], [-0.8, 7.768, 13.254], [1.492, 7.423, 13.424], [3.126, 1.992, 13.454], [1.637, 4.563, 13.709], [0.039, 1.779, 13.812], [-3.041, 7.448, 13.818], [-1.412, 3.462, 14.452], [-0.764, 5.811, 14.525], [-0.383, 8.405, 15.519], [-4.483, 8.002, 15.563], [1.815, 6.725, 16.206], [3.065, 4.144, 16.122], [0.133, 3.893, 16.252], [1.735, 1.585, 16.169], [-0.319, 6.081, 16.807], [-2.568, 6.856, 16.801], [4.206, 2.373, 17.873], [1.903, 3.031, 17.975], [-0.158, 7.647, 18.461], [1.381, 5.21, 18.513], [-1.549, 5.01, 18.626], [-0.27, 2.462, 18.649], [-3.168, 6.561, 19.072], [-2.635, 8.877, 19.181], [2.439, 3.397, 20.278], [-1.677, 3.06, 20.366], [0.072, 9.812, 20.814], [1.305, 7.253, 20.845], [-1.615, 7.041, 20.951], [-0.065, 4.625, 20.999], [-2.094, 9.223, 21.485], [0.218, 1.903, 21.552], [2.35, 5.414, 22.634], [0.065, 6.181, 22.678]]}, "structure_relaxed_in_r2scan": {"lattice_angstrom": [[4.614, 2.664, 0.0], [-4.614, 7.991, 0.0], [0.052, -0.608, 38.547]], "species": ["Pd", "Pd", "Pd", "Pd", "P", "Pd", "Pd", "P", "Pd", "Pd", "Pd", "Pd", "P", "Pd", "Si", "Si", "Si", "Si", "Si", "Si", "C", "C", "C", "C", "C", "C", "Si", "Si", "Si", "Si", "Si", "Si", "C", "C", "C", "C", "C", "C", "Si", "Si", "Si", "Si", "Si", "Si", "C", "C", "C", "C", "C", "C", "Si", "Si", "Si", "Si", "Si", "Si", "C", "C", "C", "C", "C", "C", "Si", "Si", "Si", "Si", "Si", "Si", "C", "C", "C", "C", "C", "C", "Si", "Si", "Si", "Si", "Si", "Si", "C", "C", "C", "C", "C", "C", "Si", "Si", "Si", "Si", "Si", "Si", "C", "C", "C", "C", "C", "C", "Si", "Si", "Si", "Si", "Si", "Si", "C", "C", "C", "C", "C", "C", "Si", "Si", "Si", "Si", "Si", "Si", "Pd", "Pd", "Pd", "Pd", "Pd", "P", "Pd", "P", "Pd", "Pd", "Pd", "Pd", "Pd", "P", "Pd", "Pd", "P", "Pd", "Pd", "Pd", "Pd", "P", "Pd", "Pd", "P", "Pd", "Pd", "Pd", "Pd", "P", "Pd", "Pd", "P", "Pd", "Pd", "Pd", "Pd", "P", "Pd", "Pd", "P"], "cartesian_positions_angstrom": [[-0.384, 8.967, -15.358], [2.638, 3.295, -15.312], [-2.168, 6.134, -15.242], [-3.309, 8.72, -15.153], [-0.409, 2.2, -14.717], [0.06, 4.514, -14.682], [0.614, 7.07, -13.587], [-3.483, 6.848, -13.408], [1.228, 2.688, -12.809], [4.104, 2.908, -12.789], [-1.759, 8.381, -12.772], [2.958, 5.504, -12.781], [0.716, 4.959, -12.469], [-1.814, 5.581, -12.408], [4.574, 2.672, -10.473], [-1.54, 7.997, -10.465], [1.523, 2.648, -10.457], [-1.532, 2.681, -10.41], [-3.024, 5.313, -10.372], [0.054, 5.295, -10.295], [0.022, 8.875, -9.837], [-3.09, 8.859, -9.8], [3.057, 3.558, -9.78], [-1.495, 6.23, -9.746], [1.556, 6.226, -9.711], [0.005, 3.531, -9.717], [0.01, 8.875, -7.91], [-3.08, 8.871, -7.904], [3.075, 3.552, -7.892], [0.006, 3.538, -7.851], [-1.523, 6.219, -7.852], [1.549, 6.22, -7.839], [-1.534, 9.759, -7.276], [-3.073, 7.099, -7.259], [0.008, 7.112, -7.238], [0.003, 1.762, -7.243], [1.543, 4.437, -7.234], [-1.526, 4.442, -7.227], [-1.536, 9.763, -5.369], [0.002, 1.768, -5.355], [0.003, 7.109, -5.349], [-3.076, 7.102, -5.36], [1.543, 4.436, -5.348], [-1.532, 4.441, -5.344], [0.001, 8.882, -4.72], [1.542, 0.886, -4.723], [1.54, 6.215, -4.716], [-1.536, 6.218, -4.717], [3.078, 3.545, -4.719], [0.003, 3.547, -4.716], [0.0, 8.879, -2.832], [1.538, 0.888, -2.832], [1.538, 6.215, -2.832], [-1.538, 6.215, -2.832], [3.076, 3.552, -2.832], [0.0, 3.552, -2.832], [-3.076, 5.327, -2.209], [-1.538, 7.991, -2.209], [-1.538, 2.664, -2.209], [0.0, 5.327, -2.209], [0.0, 0.0, -2.209], [1.538, 2.664, -2.209], [-3.076, 5.327, -0.315], [-1.538, 7.991, -0.315], [-1.538, 2.664, -0.315], [0.0, 5.327, -0.315], [0.0, 0.0, -0.315], [1.538, 2.664, -0.315], [0.0, 8.879, 0.315], [1.538, 0.888, 0.315], [1.538, 6.215, 0.315], [-1.538, 6.215, 0.315], [3.076, 3.552, 0.315], [0.0, 3.552, 0.315], [0.0, 8.879, 2.203], [1.538, 0.888, 2.203], [1.538, 6.215, 2.203], [-1.538, 6.215, 2.203], [3.076, 3.552, 2.203], [0.0, 3.552, 2.203], [-1.538, 9.767, 2.826], [0.0, 1.776, 2.826], [0.0, 7.103, 2.826], [-3.076, 7.103, 2.826], [1.538, 4.44, 2.826], [-1.538, 4.44, 2.826], [-1.538, 9.767, 4.721], [-0.001, 1.774, 4.72], [-0.001, 7.102, 4.717], [-3.077, 7.105, 4.72], [1.539, 4.44, 4.717], [-1.536, 4.438, 4.722], [0.001, 8.877, 5.348], [1.537, 0.891, 5.36], [1.535, 6.216, 5.346], [-1.542, 6.218, 5.347], [3.073, 3.55, 5.353], [0.009, 3.547, 5.347], [0.01, 8.871, 7.234], [-1.539, 6.213, 7.236], [1.53, 6.212, 7.237], [3.077, 3.556, 7.243], [1.538, 0.885, 7.253], [0.001, 3.55, 7.236], [-0.011, 5.325, 7.841], [-1.538, 2.665, 7.833], [-4.611, 7.982, 7.86], [-1.531, 7.989, 7.864], [-3.074, 5.324, 7.865], [1.539, 2.668, 7.898], [-1.477, 3.051, 9.686], [-0.31, 5.07, 9.702], [-0.257, 10.475, 9.715], [-1.507, 8.285, 9.724], [-2.8, 5.133, 9.736], [1.956, 2.459, 9.751], [1.249, 5.934, 11.127], [3.208, 3.97, 11.205], [0.278, 8.725, 11.244], [-3.322, 8.679, 11.243], [-1.501, 6.501, 11.285], [1.365, 2.833, 12.192], [-0.658, 3.951, 12.222], [-0.802, 7.75, 13.252], [1.486, 7.424, 13.424], [3.183, 1.991, 13.434], [1.606, 4.541, 13.761], [0.028, 1.808, 13.849], [-3.039, 7.473, 13.842], [-1.459, 3.463, 14.433], [-0.795, 5.816, 14.564], [-0.328, 8.438, 15.528], [-4.494, 8.051, 15.557], [1.828, 6.785, 16.221], [3.016, 4.162, 16.162], [0.076, 3.862, 16.276], [1.752, 1.594, 16.156], [-0.279, 6.073, 16.818], [-2.513, 6.911, 16.817], [4.212, 2.365, 17.856], [1.897, 3.011, 17.993], [-0.154, 7.645, 18.473], [1.407, 5.219, 18.502], [-1.532, 5.028, 18.652], [-0.27, 2.455, 18.679], [-3.183, 6.562, 19.052], [-2.635, 8.876, 19.194], [2.489, 3.415, 20.276], [-1.661, 3.09, 20.382], [0.083, 9.825, 20.813], [1.255, 7.214, 20.852], [-1.669, 6.993, 20.975], [-0.027, 4.62, 20.991], [-2.059, 9.201, 21.479], [0.269, 1.923, 21.584], [2.349, 5.393, 22.631], [0.033, 6.139, 22.709]]}}], "notes_on_the_results": {"notes": ["the search could add or remove atoms at the chemical potentials given, as if from a reservoir, and the interface energy includes what that gained; had the two crystals been their only source, with pure elements left over, the same cells would give 1.71 J/m², or less if those elements reacted in turn"]}, "run_times": ["structure search with the learned potential PET-MAD, 2 runs (104 to 157 atoms): 413 to 577 s each on 16 vCPUs (Intel Xeon).", "r²SCAN relaxation in our DFT code, 2 runs (104 to 157 atoms): 311 to 315 s each on 16 vCPUs (Intel Xeon).", "r²SCAN single point in our DFT code (104 atoms): 235 s on 16 vCPUs (AMD EPYC).", "r²SCAN single point in our DFT code (157 atoms): 226 s on 16 vCPUs (AMD EPYC)."]}